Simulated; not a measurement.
{"material": "amorphous Sn₆₃Ga₃₂Zn₅ oxide", "nominal_atomic_percent": {"Ga": 11.47, "O": 64.16, "Sn": 22.58, "Zn": 1.79}, "how_its_cells_were_made": "The learned potential PET-MAD-S 1.6 cooled 6 melts of about 101 atoms (starting temperature 3200 to 4300 K) at 70 to 240 K/ps, with its pressure corrected to DFT's, to 45% of their starting temperature, and then to 300 K in a few ps. VASP, in r²SCAN+rVV10 without spin, then relaxed each glass's atoms and volume at 0 K. Springs kept the hot anions from pairing. So fast a quench leaves more disorder than a real glass has, and the composition may really crystallise or unmix.", "cell": "Number 5 of 6. One cell's values scatter about the glass's.", "atoms_in_the_cell": {"Ga": 12, "O": 64, "Sn": 22, "Zn": 2}, "structure": {"method": "A learned potential's quench, last relaxed in r²SCAN+rVV10 by our DFT code.", "cubic_cell_side_angstrom": 10.774, "positions_angstrom": {"Ga": [[1.46, 2.33, 8.17], [3.32, 3.83, 0.38], [5.56, 0.49, 2.0], [6.22, 5.77, 10.73], [9.22, 0.67, 2.21], [8.25, 2.58, 0.53], [5.75, 3.45, 2.11], [4.72, 8.69, 4.23], [7.23, 1.86, 3.98], [7.81, 4.21, 8.76], [0.44, 8.86, 1.6], [2.74, 3.48, 2.98]], "O": [[0.04, 3.64, 1.47], [5.04, 0.74, 6.03], [7.29, 0.08, 4.64], [6.62, 6.76, 1.5], [0.89, 2.64, 9.91], [3.18, 2.38, 7.14], [8.17, 8.77, 0.09], [9.74, 0.66, 5.07], [5.18, 7.43, 10.01], [5.56, 8.46, 5.81], [3.36, 9.21, 7.11], [9.65, 1.21, 0.52], [3.35, 7.34, 1.49], [7.37, 1.24, 10.11], [3.12, 6.27, 8.36], [6.48, 9.44, 8.38], [7.33, 5.99, 5.55], [5.21, 9.6, 2.78], [1.86, 0.13, 5.62], [2.81, 8.74, 9.8], [9.78, 5.86, 0.82], [10.61, 8.71, 5.19], [8.26, 2.29, 2.47], [10.64, 5.95, 9.02], [10.19, 6.06, 6.37], [2.63, 2.51, 4.47], [1.74, 4.22, 7.89], [2.08, 6.81, 5.66], [0.74, 7.31, 2.63], [5.49, 1.93, 3.38], [1.81, 5.06, 3.29], [0.15, 8.22, 10.64], [10.05, 10.6, 8.87], [4.8, 6.78, 3.95], [6.54, 4.36, 3.48], [9.06, 3.56, 9.96], [5.13, 1.91, 0.91], [7.78, 0.62, 7.53], [7.85, 2.82, 5.38], [3.65, 2.86, 9.59], [0.24, 2.13, 6.78], [5.58, 9.98, 0.35], [4.54, 5.08, 10.27], [8.18, 8.94, 6.08], [7.43, 10.72, 2.01], [10.5, 3.68, 4.51], [4.11, 4.32, 2.06], [8.91, 3.81, 7.34], [2.52, 2.46, 1.45], [4.6, 4.57, 6.31], [7.61, 8.2, 3.38], [8.84, 8.21, 8.54], [2.86, 8.74, 4.05], [9.82, 9.68, 2.55], [6.8, 3.92, 0.61], [7.61, 5.92, 9.5], [1.99, 5.16, 0.07], [1.86, 0.48, 8.53], [4.57, 0.41, 8.83], [0.79, 8.24, 7.66], [0.3, 1.22, 2.87], [6.1, 3.45, 8.54], [9.03, 5.73, 3.65], [1.21, 10.4, 0.67]], "Sn": [[9.67, 7.92, 6.82], [0.8, 1.63, 0.95], [2.69, 6.86, 3.27], [0.74, 1.75, 4.78], [0.99, 9.68, 9.44], [8.92, 4.65, 5.43], [9.25, 7.12, 10.14], [5.51, 1.93, 9.73], [6.5, 10.14, 6.42], [4.76, 9.28, 9.45], [6.78, 8.82, 1.57], [7.0, 6.24, 3.48], [1.27, 6.08, 7.4], [9.05, 1.8, 6.67], [0.09, 4.46, 10.37], [8.17, 10.22, 9.32], [3.35, 0.4, 7.11], [3.25, 6.77, 10.38], [8.91, 9.58, 4.34], [3.87, 4.28, 8.13], [1.82, 8.85, 5.81], [10.65, 5.27, 2.66]], "Zn": [[5.38, 6.3, 5.89], [4.39, 2.66, 5.47]]}}, "density": {"method": "The volume that VASP's r²SCAN+rVV10 gave after the learned potential's quench.", "known_error": "It was 4% from the measured density (root mean square) in 45 oxide glasses and dense films.", "g_per_cm3": 6.11}, "thermal_conductivity": {"method": "Calculated by the harmonic theory of Allen and Feldman, in r²SCAN+rVV10 without spin, by our plane-wave PAW DFT code. That relaxed the cell's atoms again at its volume, to 0.003 eV/Å, and found its force constants by perturbation theory, at 500 eV and Γ. They were interpolated to 4×4×4 wavevectors, with the long-ranged forces of the Born charges. A mode's diffusivity sums its couplings to the others by the heat flux, and we gave that sum's delta function a Gaussian's standard deviation of 1.1 meV, which is four spacings of the lower half of the modes. The modes have Bose–Einstein statistics, and the structure is frozen at every temperature. Anharmonicity, the long free paths of sound waves, any electrons' heat and a film's interfaces are left out.", "known_error": "It usually reads low, and it failed its check on films. For about 55 bulk oxide glasses at room temperature, it gave a median 0.8 of the measured value, and 0.65 to 1.1 for eight in ten. About a quarter of those were measured as diffusivities, which we multiplied by our own heat capacities. For 19 oxide and nitride films the median was 0.8 too, but that range was 0.5 to 1.6, and it predicted the changes between one laboratory's films no better than assuming none. In–Zn and In–Ga–Zn oxides read 0.45 to 0.75, and no oxide of Hf or Zr could be checked. Other temperatures are nearly unchecked, and the cold values can be much lower still, as Si₃N₄'s was at 100 K.", "at_300_k_w_per_m_k": 0.833, "along_x_y_and_z_at_300_k_w_per_m_k": [0.792, 0.902, 0.806], "by_temperature_w_per_m_k": {"100 K": 0.445, "150 K": 0.597, "200 K": 0.704, "250 K": 0.78, "300 K": 0.833, "400 K": 0.9, "500 K": 0.937, "600 K": 0.959}}, "dielectric_response": {"method": "Perturbation theory in r²SCAN+rVV10 by our DFT code, on a shifted 2×2×2 mesh, with the ions' part from the harmonic modes at Γ. One soft mode can dominate that part in a cell.", "known_error": "These weren't themselves checked against measurements. In 356 oxide cells both constants were a median 2% above those of a method in VASP, whose static constant erred by about 25% against measured oxides. That one was 1.6 to 1.8 times too high for five of nine films with much La or Zr, and only 0.4 to 0.6 of the four highest measured constants, those of Nb₂O₅, SrTa₂O₆, LaLuO₃ and a bismuth borate.", "electronic_dielectric_constant": 4.11, "static_dielectric_constant": 22.3, "mean_born_charges_e": {"Ga": 3.01, "O": -2.05, "Sn": 4.1, "Zn": 2.4}}, "notes_on_the_results": {"remarks": ["1 of the 6 melts showed Bragg peaks at first, and ended amorphous only when cooled again, faster."]}, "run_times": ["r²SCAN+rVV10 relaxation, perturbation theory with a field and Allen–Feldman sums in our DFT code (100 atoms): 605 s on 16 vCPUs (AMD EPYC)."]}